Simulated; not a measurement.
{"formula": "CsAg2CeCl6", "space_group": "R-3", "property": "Bader charges", "method": {"name": "r²SCAN+U (U = 1 eV on Ce), with Bader's analysis of the density", "program": "our DFT code", "known_error": "In our tests on over 100 crystals, our DFT code's and VASP's mean charges of an element differed by 0.01 e in the median, and by about 0.3 e at most, in perchlorates, where our DFT code's match a calculation with all the electrons."}, "notes": ["A Bader charge is not an oxidation state: in a salt it's usually smaller, and in an alloy it also counts how the atoms share the space.", "Our own script averages the atoms' charges, and gives any maximum of the density on a bond between two like atoms of a non-metal or metalloid to those atoms.", "The remaining notes are on the crystal's structure and ground state.", "In our tests on UO₂, CeO₂ and CeF₃, the gap in r²SCAN+U was about 1 to 3 eV too narrow (against the measured gaps in Chen and Kaltsoyannis, J. Phys. Chem. C 126, 11426, 2022; Lukens et al., Chemical Science, 2023; and Itoh et al., Journal of Luminescence, 2009).", "r²SCAN+U can choose the wrong magnetic order, or give one to a crystal that really has none."], "caution": "The crystal's structure or ground state is in some doubt; see the notes after the results.", "structure": {"cell": {"a": 6.907, "c": 25.223}, "sites": [["Cs", "3a", 0, 0, 0], ["Ag", "6c", 0, 0, 0.1694], ["Ce", "3b", 0, 0, 0.5], ["Cl", "18f", -0.0021, 0.3319, 0.4382]], "relaxed_in": "r²SCAN+U (U = 1 eV on Ce)", "starting_structure": "a calculated one from the Alexandria database"}, "values": {"mean_charges_e": {"Cs": 0.91, "Ag": 0.61, "Ce": 2.1, "Cl": -0.7}, "mean_basin_volumes_Å3": {"Cs": 38.6, "Ag": 19.7, "Ce": 19.9, "Cl": 32.0}}, "ground_state": {"method": "r²SCAN+U", "program": "our DFT code", "energy_above_hull_meV_per_atom": 32, "magnetic_order": "ferromagnetic", "kind_of_order_is_decided_in_this_method": false}, "notes_on_the_results": {"notes": ["The basins leave out 17% of the cell, where the density is under 0.001 electrons per bohr³.", "The remaining notes are on the crystal's structure and ground state.", "The crystal's relaxation moved far from the starting structure.", "The magnetic order is undecided, since the lowest states are too close to rank with confidence."]}, "run_times": {"this_property": ["Our DFT code, r²SCAN+U single point with Bader charges (10 atoms, 128 k-points, spin-polarised): 27 s on 16 vCPUs (Intel Xeon)."]}}